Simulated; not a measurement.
{"formula": "MgCu3Ga3", "space_group": "R-3", "property": "plasma frequency and Fermi velocity", "method": {"name": "r²SCAN", "program": "The DFT code and BoltzTraP2 26.3.1", "known_error": "In our tests on 28 metals, its plasma frequencies missed the measured ones by 13% in the median and were mostly too high, most of all in the magnets Fe and FeSn, at 1.7 and 2.6 times the measured."}, "notes": ["BoltzTraP2 interpolated the bands from 1468 irreducible k-points. The sums over the Fermi surface are at 300 K, without spin–orbit coupling. The plasma frequency is Drude's, unscreened. All electrons are taken to have one mean free path λ, which isn't calculated. Correlations that make electrons heavier are left out."], "values": {"plasma_frequency_eV": 5.51, "rms_fermi_velocity_1e5_m_per_s": 9.11, "resistivity_times_mean_free_path_1e-16_ohm_m2": 15.8, "lowest_plasma_frequency_eV": 5.18, "highest_plasma_frequency_eV": 6.11, "resistivity_times_mean_free_path_along_best_axis_1e-16_ohm_m2": 12.7, "resistivity_times_mean_free_path_along_worst_axis_1e-16_ohm_m2": 17.9}, "structure": {"cell": {"a": 7.231, "c": 14.48}, "sites": [["Mg", "6c", 0, 0, 0.1709], ["Cu", "18f", 0.0022, 0.3026, 0.5462], ["Ga", "18f", 0.0019, 0.6627, 0.2883]], "relaxed_in": "r²SCAN", "starting_structure": "a calculated one from the Alexandria database"}, "ground_state": {"method": "r²SCAN", "program": "dft", "energy_above_hull_meV_per_atom": 49, "magnetic_order": "none"}, "notes_on_the_results": {"notes": ["The plasma frequency is 5.18 eV in the ab plane and 6.11 along c, with a root mean square of 5.51. On their own k-mesh, these sums have 0.22 states per eV and atom at the Fermi level.", "The resistivity times λ is 17.9 × 10⁻¹⁶ Ω m² in the ab plane and 12.7 along c, with a harmonic mean of 15.8."]}, "run_times": {"this_property": ["r²SCAN single point with band energies, 8 runs (14 atoms, 6×6×6 k-mesh): from 10 s (bands at 70 k-points) to 61 s (bands at 320 k-points) on 16 vCPUs, summing to 4.7 min.", "BoltzTraP2, band interpolation and Boltzmann transport, 4 runs (14 atoms, 5 bands): from 10 s (70 irreducible k-points) to 23 s (1,468 irreducible k-points) on 4 vCPUs (AMD EPYC), summing to 60 s.", "Together these used 79 vCPU-minutes."]}}